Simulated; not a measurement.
{"formula": "CaPd2Ge", "space_group": "Pnma", "property": "electric field gradients and quadrupole couplings", "method": {"name": "r²SCAN", "program": "our DFT code", "known_error": "In our tests on 74 crystals, 83 quadrupole couplings of various elements lay typically 10% from the measured ones, and within 25% four times in five, though small ones can be far off."}, "notes": ["The gradients are for atoms at rest. Vzz is the tensor's principal value of largest size. A coupling is the size of eQVzz/h, for the isotope's tabulated quadrupole moment Q (Stone, IAEA, INDC(NDS)-0833, 2021).", "The gradient at Pd is what is left of large parts that cancel. In our repeats of gradients over 0.3 × 10²¹ V/m² that passed our other checks, our DFT code's and VASP's sizes differed by over a quarter at 3 of 36 sites of Pd and 12 of 55 of Pt."], "caution": "Some of these results are doubtful; see the notes after them.", "values": {"sites": {"Ca": {"Vzz_1e21_V_per_m2": 1.73, "asymmetry": 0.62, "Vzz_axis": "along b", "isotope": "43Ca", "quadrupole_coupling_size_MHz": 1.7, "highest_NQR_line_MHz": 0.35}, "Pd": {"Vzz_1e21_V_per_m2": 5.83, "asymmetry": 0.71, "isotope": "105Pd", "quadrupole_coupling_size_MHz": 93.0, "highest_NQR_line_MHz": 25.8}, "Ge": {"Vzz_1e21_V_per_m2": 4.76, "asymmetry": 0.07, "isotope": "73Ge", "quadrupole_coupling_size_MHz": 22.6, "highest_NQR_line_MHz": 3.76}}}, "structure": {"cell": {"a": 7.537, "b": 7.019, "c": 5.576}, "sites": [["Ca", "4c", 0.0247, 0.25, 0.1326], ["Pd", "8d", 0.1693, 0.0539, 0.6009], ["Ge", "4c", 0.3741, 0.25, 0.8674]], "relaxed_in": "r²SCAN", "starting_structure": "a calculated one, made by putting other elements into a structure from the Materials Project or the Crystallography Open Database and relaxing it with the learned potential PET-OMat"}, "ground_state": {"method": "r²SCAN", "program": "our DFT code", "energy_above_hull_meV_per_atom": 0, "magnetic_order": "none"}, "notes_on_the_results": {"notes": ["At Pd and Ge, a coarser mesh of k-points may change the gradient by up to a quarter, or by 0.04 × 10²¹ V/m² where it is small."]}, "run_times": {"this_property": ["Our DFT code, r²SCAN single point with electric field gradients, 2 runs (16 atoms): 14 s (672 k-points) and 14 s (300 k-points) on 16 vCPUs (AMD EPYC)."]}}